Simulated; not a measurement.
{"formula": "LaAgAuIn", "space_group": "F-43m", "property": "relaxed structure and formation energy", "method": {"name": "r²SCAN", "program": "dft", "known_error": "On alloys and other crystals with few anions or none in our tests, it missed measured formation enthalpies by 0.05 eV per atom and volumes by 1.5% on average. Its competing phases and elements may have used any of our builds. Put on one zero, their energies agreed within 0.13 meV per atom in nine of ten, but about one magnetic run in fifty ended in another state."}, "notes": ["A learned potential took the relaxation's first steps, and DFT finished it. No distortion of lower symmetry was looked for, except any that an order of spins or orbitals brings, so the crystal may be unstable against one.", "The values with spin–orbit coupling rest on a further run, with no atom moved. All the others leave it out.", "The hull is built from a list of measured and predicted phases of these elements, in the same method. Most of those were relaxed by a learned potential and then loosely by DFT, which in a few left the potential's cell as it was.", "In our tests the cohesive energies of 22 transition metals missed by 0.4 eV per atom on average, and a compound carries its elements' errors in proportion.", "The states at the Fermi level are averaged over about 0.1 eV.", "The formation energy is relative to double hcp La, fcc Ag, fcc Au and tetragonal In.", "Our list of phases has no other structure of this formula, so none was compared."], "values": {"formation_energy_eV_per_atom": -0.588, "energy_above_hull_meV_per_atom": 61, "cohesive_energy_eV_per_atom": 3.74, "band_gap_eV": 0.0, "states_at_fermi_level_per_eV_per_atom": 0.37, "unenhanced_sommerfeld_coefficient_mJ_per_K2_per_mol_of_atoms": 0.86, "density_g_per_cm3": 9.97, "volume_Å3_per_atom": 23.25, "magnetic_order": "none", "formation_energy_with_spin_orbit_eV_per_atom": -0.591, "band_gap_with_spin_orbit_eV": 0.0, "states_at_fermi_level_with_spin_orbit_per_eV_per_atom": 0.39, "dimensions_of_bonding": 3, "is_polar": false, "nearest_neighbours_Å": {"Ag–In": 3.11, "Au–In": 3.11, "La–Ag": 3.11}, "neighbours": {"La": "4 Ag at 3.11 Å, 4 Au at 3.11 Å and 6 In at 3.60 Å", "Ag": "4 La at 3.11 Å, 4 In at 3.11 Å and 6 Au at 3.60 Å", "Au": "4 In at 3.11 Å, 4 La at 3.11 Å and 6 Ag at 3.60 Å", "In": "4 Ag at 3.11 Å, 4 Au at 3.11 Å and 6 La at 3.60 Å"}, "lowest_mixture_of_other_formulas": [{"formula": "LaAuIn", "space_group": "P-62m", "share_of_atoms": 0.75, "formation_energy_eV_per_atom": -0.866, "structure_is_from": "the Materials Project"}, {"formula": "Ag", "share_of_atoms": 0.25}], "energy_above_that_mixture_meV_per_atom": 61}, "structure": {"cell": {"a": 7.192}, "sites": [["La", "4a", 0, 0, 0], ["Ag", "4c", 0.25, 0.25, 0.25], ["Au", "4d", 0.75, 0.75, 0.75], ["In", "4b", 0.5, 0.5, 0.5]], "relaxed_in": "r²SCAN", "before_relaxation": {"source": "a calculated one from the Open Quantum Materials Database", "space_group": "F-43m", "cell": {"a": 7.228}, "sites": [["La", "4a", 0, 0, 0], ["Ag", "4c", 0.25, 0.25, 0.25], ["Au", "4d", 0.75, 0.75, 0.75], ["In", "4b", 0.5, 0.5, 0.5]]}}, "notes_on_the_results": {"notes": ["No lower state came from starting with parallel or opposed spins."]}, "run_times": {"relaxation_and_ground_state": ["The learned potential PET-MAD, first guess at the structure, which DFT may not use (4 atoms): 12 s on 4 vCPUs (Intel Xeon).", "r²SCAN single point, 9 runs: from 5 s (4 atoms, 5×5×5 k-mesh, spin-polarised) to 23 s (8 atoms, 216 k-points, spin-polarised, light settings) on 4 vCPUs (AMD EPYC), summing to 95 s.", "r²SCAN relaxation, 2 runs (4 atoms): 9 s (432 k-points, 3 steps) and 14 s (13×13×13 k-mesh, 2 steps) on 4 vCPUs (AMD EPYC).", "r²SCAN single point with band energies (4 atoms, 8×8×8 k-mesh, bands at 96 k-points): 12 s on 4 vCPUs (AMD EPYC).", "r²SCAN single point with density of states (4 atoms, 12×12×12 k-mesh): 17 s on 4 vCPUs (AMD EPYC).", "r²SCAN+SOC single point with density of states (4 atoms, 12×12×12 k-mesh): 13 s on 16 vCPUs (AMD EPYC).", "Together these used 14 vCPU-minutes."]}}